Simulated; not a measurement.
{"formula": "NaGaP2Se6", "space_group": "P-31c", "property": "spin–orbit splittings at the band edges", "method": {"name": "r²SCAN with spin–orbit coupling", "program": "dft", "known_error": "In our tests on 11 semiconductors with no atom heavier than tellurium, r²SCAN's split-off energies were typically 5% under the measured ones (in Carrier and Wei, arXiv:cond-mat/0403409), while its gaps are usually too narrow, and its spin splittings have had only one test against measurement (Sakano et al., arXiv:1205.3005)."}, "notes": ["The bands, and so the gap, were made self-consistent with spin–orbit coupling, with no atom moved.", "The crystal has an inversion, which with time reversal keeps every level twofold, so no band's spins are split.", "Coordinates of k are in the reciprocal axes of the conventional cell.", "The remaining notes are on the crystal's structure and ground state.", "The gap in r²SCAN+rVV10 is typically 20 to 30% too narrow, by our tests."], "structure": {"cell": {"a": 6.445, "c": 13.538}, "sites": [["Na", "2c", "1/3", "2/3", 0.25], ["Ga", "2a", 0, 0, 0.25], ["P", "4f", "1/3", "2/3", 0.6674], ["Se", "12i", 0.0279, 0.3199, 0.6221]], "relaxed_in": "r²SCAN+rVV10", "starting_structure": "a guess, made by putting other elements into another crystal's structure, and relaxing or resizing it with learned potentials"}, "values": {"r²SCAN_gap_without_the_coupling_eV": 1.49, "r²SCAN_gap_with_the_coupling_eV": 1.46, "valence_top_at": "near k = (0.37, 0.25, 0.5)", "conduction_bottom_at": "Γ", "valence_spin_splitting_meV": 0, "valence_spin_splitting_coefficient_α_eV_Å": 0, "conduction_spin_splitting_meV": 0, "conduction_spin_splitting_coefficient_α_eV_Å": 0}, "ground_state": {"method": "r²SCAN+rVV10", "program": "dft", "energy_above_hull_meV_per_atom": 0, "magnetic_order": "none"}, "notes_on_the_results": {"notes": ["Without the coupling, neither edge is a threefold level that lies clear of the other bands, so no split-off energy is given."]}, "run_times": {"this_property": ["r²SCAN single point, 2 runs (20 atoms): 27 s (32 k-points) and 53 s (108 k-points) on 4 vCPUs (Intel Xeon).", "r²SCAN single point with band energies, 4 runs (20 atoms, 32 k-points): from 16 s (bands at 39 k-points) to 21 s (bands at 33 k-points) on 16 vCPUs (Intel Xeon), summing to 73 s.", "r²SCAN single point with band energies (20 atoms, 32 k-points, bands at 12 k-points): 45 s on 4 vCPUs (Intel Xeon).", "r²SCAN+SOC single point with band energies (20 atoms, 32 k-points, with a search for the band edges over many further k-points): 32 s on 16 vCPUs (Intel Xeon).", "Together these used 36 vCPU-minutes."]}}